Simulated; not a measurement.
{"formula": "ScMg3In", "space_group": "R3m", "property": "Bader charges", "method": {"name": "r²SCAN, with Bader's analysis of the density", "program": "our DFT code", "known_error": "In our tests on over 100 crystals, our DFT code's and VASP's mean charges of an element differed by 0.01 e in the median, and by about 0.3 e at most, in perchlorates, where our DFT code's match a calculation with all the electrons."}, "notes": ["Sites are numbered by element in the order of the structure's list, and are given only where an element's atoms differ by 0.05 e or more.", "A Bader charge is not an oxidation state: in a salt it's usually smaller, and in an alloy it also counts how the atoms share the space.", "Our own script averages the atoms' charges, and gives any maximum of the density on a bond between two like atoms of a non-metal or metalloid to those atoms.", "Electrons between the atoms, as in an electride, count as an atom's unless the density has a maximum there."], "structure": {"cell": {"a": 4.921, "c": 16.123}, "sites": [["Sc", "3a", 0, 0, 0], ["Mg", "3a", 0, 0, 0.2031], ["Mg", "3a", 0, 0, 0.5883], ["Mg", "3a", 0, 0, 0.7947], ["In", "3a", 0, 0, 0.3928]], "relaxed_in": "r²SCAN", "starting_structure": "a calculated one from the Alexandria database"}, "values": {"mean_charges_e": {"Sc": 0.92, "Mg": 0.53, "In": -2.5}, "charges_of_unlike_sites_e": {"Mg1": 0.78, "Mg2": -0.22, "Mg3": 1.03}, "mean_basin_volumes_Å3": {"Sc": 18.0, "Mg": 16.4, "In": 45.4}}, "ground_state": {"method": "r²SCAN", "program": "our DFT code", "energy_above_hull_meV_per_atom": 106, "magnetic_order": "none"}, "notes_on_the_results": {"notes": ["The remaining notes are on the crystal's structure and ground state.", "The crystal's relaxation began in space group Cm with 5 atoms in the primitive cell, and ended within 0.03 Å of the higher symmetry of space group R3m."]}, "run_times": {"this_property": ["Our DFT code, r²SCAN single point with Bader charges (5 atoms, 800 k-points): 30 s on 4 vCPUs (AMD EPYC)."]}}